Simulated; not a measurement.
{"formula": "CoInGa2O6", "space_group": "C2/c", "property": "relaxed structure and formation energy", "method": {"name": "r²SCAN+U (U = 2.3 eV on Co)", "program": "dft", "known_error": "On oxides and halides with a U in our tests, it missed measured formation enthalpies by 0.03 eV per atom and volumes by 1% on average. Its competing phases and elements may have used any of our builds. Put on one zero, their energies agreed within 0.13 meV per atom in nine of ten, but about one magnetic run in fifty ended in another state."}, "notes": ["A learned potential took the relaxation's first steps, and DFT finished it. No distortion of lower symmetry was looked for, except any that an order of spins or orbitals brings, so the crystal may be unstable against one.", "The hull is built from a list of measured and predicted phases of these elements, in the same method. Most of those were relaxed by a learned potential and then loosely by DFT, which in a few left the potential's cell as it was.", "The energies of the metals with a U, and of O₂, F₂ and Cl₂, each have a shift that is fitted to measured formation enthalpies.", "A label such as O1 counts that element's sites, in the structure's order.", "Our list of phases has no other structure of this formula, so none was compared.", "Its gap is called direct or indirect in the zone of the magnetic cell, which is twice as large as the crystal's primitive cell and folds its bands.", "In our tests on oxides, the gap in r²SCAN with a U missed measured ones by 0.5 eV on average, and was about as often too wide as too narrow.", "r²SCAN+U can choose the wrong magnetic order, or give one to a crystal that really has none."], "caution": "Some of these results are doubtful; see the notes after them.", "values": {"formation_energy_eV_per_atom": -1.804, "energy_above_hull_meV_per_atom": 75, "band_gap_eV": 1.81, "gap_is_direct": false, "least_direct_gap_eV": 1.83, "density_g_per_cm3": 5.89, "volume_Å3_per_atom": 11.54, "magnetic_order": "antiferromagnetic", "kind_of_order_is_decided_in_this_method": false, "net_moment_μB_per_formula_unit": 0.0, "dimensions_of_bonding": 3, "is_polar": false, "nearest_neighbours_Å": {"Ga–O": 1.84, "Co–O": 1.9, "In–O": 2.13}, "neighbours": {"Co": "6 O (2 at 1.90, 2 at 2.05 and 2 at 2.17 Å) [CoO₆ octahedron, uneven bonds, angles 78 to 101°]", "In": "6 O (2 at 2.13, 2 at 2.15 and 2 at 2.20 Å) [InO₆ octahedron, angles 77 to 100°]", "Ga": "4 O (1 at 1.84, 1 at 1.85 and 2 at 1.86 Å) [GaO₄ tetrahedron, angles 104 to 116°]", "O1": "1 Ga at 1.84 Å, 1 Co at 1.90 Å (Ga–O–Co 128°) and 1 In at 2.13 Å", "O2": "1 Ga at 1.86 Å, 2 In at 2.15 and 2.20 Å and 1 Co at 2.17 Å", "O3": "2 Ga at 1.85 and 1.86 Å (114° apart) and 1 Co at 2.05 Å"}, "shortest_distances_of_other_pairs_Å": {"Ga–Ga": 3.11, "Co–In": 3.14, "In–In": 3.15, "Co–Ga": 3.35, "In–Ga": 3.42}, "lowest_mixture_of_other_formulas": [{"formula": "InGaO3", "space_group": "P6_3/mmc", "share_of_atoms": 0.5, "formation_energy_eV_per_atom": -2.06, "structure_is_from": "the Materials Project"}, {"formula": "Ga2O3", "space_group": "C2/m", "share_of_atoms": 0.25, "formation_energy_eV_per_atom": -2.176, "structure_is_from": "the Materials Project"}, {"formula": "Co3O4", "space_group": "Fd-3m", "share_of_atoms": 0.233, "formation_energy_eV_per_atom": -1.309, "structure_is_from": "the Materials Project"}, {"formula": "O2", "share_of_atoms": 0.017}], "energy_above_that_mixture_meV_per_atom": 75}, "structure": {"cell": {"a": 9.642, "b": 9.2, "c": 5.286, "beta": 100.14}, "sites": [["Co", "4e", 0, 0.2225, 0.25], ["In", "4e", 0, 0.5932, 0.25], ["Ga", "8f", 0.1867, 0.0895, 0.7958], ["O", "8f", 0.1072, 0.2377, 0.5863], ["O", "8f", 0.1171, 0.4059, 0.1358], ["O", "8f", 0.1358, 0.0814, 0.1183]], "relaxed_in": "r²SCAN+U (U = 2.3 eV on Co)", "before_relaxation": {"source": "a calculated one from the Alexandria database", "space_group": "C2/c", "cell": {"a": 9.643, "b": 9.302, "c": 5.325, "beta": 100.02}, "sites": [["Co", "4e", 0, 0.2238, 0.25], ["In", "4e", 0, 0.5938, 0.25], ["Ga", "8f", 0.1835, 0.089, 0.7917], ["O", "8f", 0.1076, 0.2385, 0.5813], ["O", "8f", 0.1173, 0.4043, 0.1372], ["O", "8f", 0.1345, 0.0845, 0.1195]]}}, "notes_on_the_results": {"notes": ["Through its 6 O, Co shares edges with 3 In, and corners with 8 Ga. Through its 6 O, In shares edges with 3 Co and 2 In, and corners with 6 Ga. Through its 4 O, Ga shares corners with 4 Co, 3 In and 2 Ga (Ga–O–Ga 114°).", "The formation energy is relative to Co's fitted energy, tetragonal In, α-Ga and O₂'s fitted energy.", "Occupations of the d shells' natural orbitals, out of 1 for each spin, with U = 2.3 eV on Co: Co, majority 1.00 × 3, 0.99 × 2 and minority 1.00, 0.38, 0.19, 0.18, 0.10.", "The electrons with a U may settle in several states, and this is the lowest that a search found in this cell."]}, "run_times": {"relaxation_and_ground_state": ["The learned potential PET-OMat, first guess at the structure, which DFT may not use (20 atoms): 7 s on 4 vCPUs (Intel Xeon).", "r²SCAN+U single point, 7 runs (20 atoms, 48 k-points): from 11 s (light settings) to 32 s (spin-polarised) on 4 vCPUs (AMD EPYC), summing to 2.6 min.", "r²SCAN+U single point, 14 runs: from 10 s (40 atoms, 24 k-points, spin-polarised, light settings) to 47 s (40 atoms, 96 k-points, spin-polarised) on 16 vCPUs (AMD EPYC), summing to 3.8 min.", "r²SCAN+U search for the lowest filling of the orbitals, 2 runs (20 atoms, 12 k-points, spin-polarised, light settings): 80 s to 3.3 min each on 4 vCPUs (AMD EPYC).", "r²SCAN+U search for the lowest filling of the orbitals (40 atoms, 8 k-points, spin-polarised, light settings): 16 s on 16 vCPUs (AMD EPYC).", "r²SCAN+U relaxation, 3 runs (20 atoms): from 13 s (48 k-points, 7 steps) to 22 s (90 k-points, spin-polarised, 7 steps) on 16 vCPUs (AMD EPYC), summing to 55 s.", "r²SCAN+U single point with band energies, 3 runs (40 atoms, 96 k-points, spin-polarised): from 48 s (bands at 30 k-points) to 1.9 min (bands at 107 k-points) on 16 vCPUs (AMD EPYC), summing to 3.9 min.", "Together these used 2.9 vCPU-hours."]}}